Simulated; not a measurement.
{"formula": "Y3PdAl5", "space_group": "P-62m", "property": "optical response and colour of a metal", "method": {"name": "r²SCAN", "program": "dft", "known_error": "In our tests on 21 metals, its reflectance near 633 nm missed the measured one by 4 percentage points in the median, but by 19 to 28 in copper, TiN and AuAl₂, and in an earlier test by 38 in VN."}, "notes": ["The spectrum is that of independent particles, without local fields or spin–orbit coupling. The free electrons' damping isn't calculated, but taken as 0.1 eV. The transitions between bands are smeared by 0.1 eV, and their lifetimes, which would smooth peaks and dips, are left out.", "A reflectance is a flat surface's at normal incidence, and the colour is that of its mirror reflection in daylight. They and ε are means over polarisations. The film is free-standing and has that mean ε, and the sunlight is AM1.5G. The sphere is far smaller than the wavelength, and a value for a range is a mean over photon energy. The dip is the lowest clear local minimum from 390 to 750 nm, and its place is only rough.", "The lowest plasmon is taken as the first energy at which ε₁ rises through zero with an ε₂ under 2, or under 5 if that zero is sharp. The strongest peak of energy loss can lie far higher. Over 8 eV ε₁ often grazes zero, so the plasmon can be many eV wide, and another zero could have counted. Its energy hasn't been tested against measurement."], "structure": {"cell": {"a": 6.997, "c": 4.376}, "sites": [["Y", "3f", 0.4141, 0, 0], ["Pd", "1a", 0, 0, 0], ["Al", "2d", "1/3", "2/3", 0.5], ["Al", "3g", 0.7671, 0, 0.5]], "relaxed_in": "r²SCAN", "starting_structure": "a calculated one from the Alexandria database"}, "values": {"unscreened_plasma_energy_of_free_electrons_eV": 3.13, "least_unscreened_plasma_energy_over_polarisations_eV": 3.01, "polarisation_of_plasmon_and_onset": "none, as they are those of the mean ε", "lowest_plasmon_eV": 14.27, "interband_onset_eV": null, "reflectance_percent": {"450 nm": 52, "550 nm": 52, "633 nm": 54, "650 nm": 54}, "permittivity_at_633_nm": {"ε1": 2.7, "ε2": 23}, "dip_in_reflectance": {"wavelength_nm": 400, "reflectance_percent": 46}, "interband_ε2": {"0.5 eV": 36, "0.75 eV": 26, "1 eV": 23, "1.25 eV": 23, "1.5 eV": 26, "2 eV": 22, "3 eV": 12, "5 eV": 7.8}, "colour_CIELAB": {"L*": 78, "a*": -1, "b*": 1, "C*": 2}, "sunlight_absorbed_by_an_opaque_piece_percent": 46, "daylight_through_a_10_nm_film_percent": 21, "width_of_hyperbolic_range_eV": 0.0, "absorption_of_a_small_sphere_in_water_um2_per_um3": {"400 to 700 nm": 14, "700 to 1350 nm": 4.9}, "mean_interband_ε2_from_800_to_2500_nm": 26}, "ground_state": {"method": "r²SCAN", "program": "dft", "energy_above_hull_meV_per_atom": 0, "magnetic_order": "none"}, "notes_on_the_results": {"notes": ["The free electrons' plasma energy is 3.13 eV (3.2 across c and 3.0 along c). The mean ε₁ first rises through zero at 0.76 eV, but with an ε₂ of 28 that is too damped to count as a plasmon. The lowest zero that is sharp, or has little loss, is the plasmon at 14.27 eV.", "The mean ε₂ of the transitions between bands is already over 1 at 0.3 eV, the lowest energy that is looked at, so no onset is given. A clear window, in which it stays under 1 just above the plasmon, is looked for only where the plasmon lies under 5 eV.", "The absorption of a small sphere of it in water has no strong, clear peak between 0.5 and 5 eV, but rises to 69 μm² per μm³ by 5 eV. The sphere's plasmon needs ε₁ near −3.5 and a small ε₂.", "From 2.29 eV to 4.17 eV, ε₁ is negative for one polarisation and positive for another, and that is the widest of several such stretches. But to count as hyperbolic it has to be larger in size than ε₂ in both, and no such range is 0.05 eV wide. Within that stretch it comes nearest at 2.96 eV, where ε is −4.2 + 12i across c and 4.2 + 12i along c."]}, "run_times": {"this_property": ["r²SCAN single point with independent-particle optics (9 atoms, 490 k-points, 74 empty bands): 9.9 min on 4 vCPUs (AMD EPYC)."]}}